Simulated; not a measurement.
{"formula": "Zn2InSbO6", "space_group": "R3", "property": "Seebeck coefficient against doping and temperature", "of": {"carriers": "holes"}, "method": {"name": "Boltzmann equation at a constant relaxation time, on r²SCAN's bands with spin–orbit coupling", "program": "The DFT code and BoltzTraP2 26.3.1", "known_error": "In our only tests with gaps over 1 eV in r²SCAN, on three oxides and TiCoSb, whose gaps reach 2.2 eV, it fell short of all 14 measured coefficients, typically by a third."}, "notes": ["BoltzTraP2 interpolated the bands from 155 k-points that symmetry leaves distinct, and misses further points near the edges by about 1 meV.", "Each mass is that of one parabolic band with as many holes and the same conductivity or Seebeck coefficient.", "The values without an axis are for grains of all orientations side by side.", "While one sign of carrier conducts, the coefficient depends on how the relaxation time changes with energy, and not on its length. The second set of values has scattering in proportion to the density of states, which in doped crystals missed measurements by more, nearly always falling short, and sometimes had the wrong sign.", "Doping only moves the Fermi level in the static crystal's bands, which is crude at 10²¹ per cm³. Phonon drag and polarons are left out, and whether the crystal can be so doped or so heated isn't calculated.", "The remaining notes are on the crystal's structure and ground state.", "The gap of an oxide of Zn, Cd, In or tetravalent Sn in r²SCAN is often half the real one."], "caution": "Some of these results are doubtful; see the notes after them.", "values": {"net_doping_per_cm3": [1e+18, 1e+19, 1e+20, 1e+21], "seebeck_coefficient_microvolt_per_K": {"300 K": [764, 566, 369, 182], "600 K": [843, 645, 447, 251], "900 K": [878, 680, 482, 284]}, "seebeck_coefficient_with_scattering_by_density_of_states_microvolt_per_K": {"300 K": [672, 475, 284, 123], "600 K": [782, 583, 386, 195], "900 K": [830, 638, 440, 245]}, "seebeck_coefficient_by_axis_microvolt_per_K": {"a": {"300 K": [762, 564, 367, 180], "600 K": [840, 642, 444, 248], "900 K": [874, 676, 478, 280]}, "c": {"300 K": [771, 573, 377, 192], "600 K": [856, 658, 460, 264], "900 K": [894, 696, 497, 300]}}, "conductivity_over_relaxation_time_1e18_per_ohm_m_s": {"300 K": [0.0065, 0.065, 0.65, 6.4], "600 K": [0.0051, 0.051, 0.51, 4.9], "900 K": [0.004, 0.04, 0.4, 3.8]}, "conductivity_over_relaxation_time_by_axis_1e18_per_ohm_m_s": {"a": {"300 K": [0.0081, 0.081, 0.81, 8.0], "600 K": [0.0063, 0.063, 0.62, 6.0], "900 K": [0.0048, 0.048, 0.47, 4.6]}, "c": {"300 K": [0.0034, 0.034, 0.34, 3.4], "600 K": [0.0029, 0.029, 0.29, 2.8], "900 K": [0.0024, 0.024, 0.24, 2.3]}}, "fermi_level_below_the_valence_band_top_eV": {"300 K": [-0.15, -0.09, -0.03, 0.04], "600 K": [-0.38, -0.26, -0.14, -0.02], "900 K": [-0.63, -0.45, -0.27, -0.09]}, "conductivity_mass_in_electron_masses": {"300 K": [4.3, 4.3, 4.3, 4.4], "600 K": [5.5, 5.5, 5.5, 5.7], "900 K": [7.1, 7.1, 7.1, 7.4]}, "seebeck_mass_in_electron_masses": {"300 K": [8.1, 8.1, 8.2, 8.2], "600 K": [7.5, 7.5, 7.5, 7.4], "900 K": [6.6, 6.6, 6.5, 6.4]}, "highest_power_factor_over_relaxation_time_1e10_W_per_m_K2_s": {"300 K": 21, "600 K": 31, "900 K": 31}, "doping_at_that_power_factor_per_cm3": {"300 K": 1e+21, "600 K": 1e+21, "900 K": 1e+21}, "seebeck_coefficient_at_that_power_factor_microvolt_per_K": {"300 K": 182, "600 K": 251, "900 K": 284}, "gap_of_these_bands_eV": 1.92}, "structure": {"cell": {"a": 5.281, "c": 14.074}, "sites": [["Zn", "3a", 0, 0, 0], ["Zn", "3a", 0, 0, 0.4951], ["In", "3a", 0, 0, 0.218], ["Sb", "3a", 0, 0, 0.7113], ["O", "9b", 0.0022, 0.7089, 0.6197], ["O", "9b", 0.0271, 0.339, 0.7808]], "relaxed_in": "r²SCAN", "starting_structure": "a calculated one, made by putting other elements into a structure from the Materials Project or the Crystallography Open Database and relaxing it with the learned potential PET-OMat"}, "ground_state": {"method": "r²SCAN", "program": "dft", "energy_above_hull_meV_per_atom": 13, "magnetic_order": "none"}, "notes_on_the_results": {"notes": ["The bands have a gap of 1.92 eV, against a gap of 1.94 eV without spin–orbit coupling.", "Within 0.3 eV of their top, the valence bands have maxima at Γ (one valley), at Γ (one valley, 0.03 eV lower) and at the zone-boundary point k = (0, 0.5, 1) (3 valleys, 0.17 eV lower). Here k is in the reciprocal axes of the conventional cell. Valleys with a barrier of under 15 meV between them count as one.", "The highest power factor is sought among the dopings of 10¹⁷ to 10²¹ per cm³ that give the coefficient the carriers' own sign, and leave the Fermi level within 0.5 eV of the gap. At 300, 600 and 900 K it is still rising at one of those limits."]}, "run_times": {"this_property": ["r²SCAN+SOC single point with band energies, 3 runs (10 atoms, 98 k-points): from 9 s (bands at 28 k-points) to 20 s (bands at 91 k-points) on 16 vCPUs, summing to 47 s.", "BoltzTraP2, band interpolation and Boltzmann transport (10 atoms, 16 bands, 155 irreducible k-points): 9 s on 4 vCPUs (AMD EPYC).", "BoltzTraP2, band interpolation and search for valleys (10 atoms, 16 bands, 155 irreducible k-points): 5 s on 4 vCPUs (AMD EPYC).", "Together these used 13 vCPU-minutes."]}}